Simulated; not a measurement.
{"formula": "Ca5MnBr12", "space_group": "C2/m", "property": "relaxed structure and formation energy", "method": {"name": "r²SCAN+U+rVV10 (U = 1.7 eV on Mn)", "program": "dft", "known_error": "On oxides and halides with a U in our tests, it missed measured formation enthalpies by 0.03 eV per atom and volumes by 2% on average. Its competing phases and elements may have used any of our builds. Put on one zero, their energies agreed within 0.13 meV per atom in nine of ten, but about one magnetic run in fifty ended in another state."}, "notes": ["A learned potential took the relaxation's first steps, and DFT finished it. No distortion of lower symmetry was looked for, except any that an order of spins or orbitals brings, so the crystal may be unstable against one.", "The hull is built from a list of measured and predicted phases of these elements, in the same method. Most of those were relaxed by a learned potential and then loosely by DFT, which in a few left the potential's cell as it was.", "The energies of the metals with a U, and of O₂, F₂ and Cl₂, each have a shift that is fitted to measured formation enthalpies.", "A label such as Ca1 counts that element's sites, in the structure's order.", "The formation energy is relative to fcc Ca, Mn's fitted energy and solid Br₂.", "Our list of phases has no other structure of this formula, so none was compared.", "In our tests on five chlorides and bromides, the gap in r²SCAN with a U was up to 1.5 eV too narrow.", "r²SCAN+U+rVV10 can choose the wrong magnetic order, or give one to a crystal that really has none."], "caution": "Some of these results are doubtful; see the notes after them.", "structure": {"cell": {"a": 7.205, "b": 12.479, "c": 12.752, "beta": 79.15}, "sites": [["Ca", "2a", 0, 0, 0], ["Ca", "4g", 0, 0.3334, 0], ["Ca", "4h", 0, 0.1667, 0.5], ["Mn", "2d", 0, 0.5, 0.5], ["Br", "4i", 0.1448, 0, 0.6213], ["Br", "4i", 0.2904, 0, 0.1269], ["Br", "8j", 0.117, 0.3426, 0.6213], ["Br", "8j", 0.2086, 0.167, 0.873]], "relaxed_in": "r²SCAN+U+rVV10 (U = 1.7 eV on Mn)", "before_relaxation": {"source": "a calculated one from the Alexandria database", "space_group": "C2/m", "cell": {"a": 7.299, "b": 12.662, "c": 14.087, "beta": 90.03}, "sites": [["Ca", "2a", 0, 0, 0], ["Ca", "4g", 0, 0.3334, 0], ["Ca", "4h", 0, 0.1667, 0.5], ["Mn", "2d", 0, 0.5, 0.5], ["Br", "4i", 0.1879, 0, 0.6075], ["Br", "4i", 0.3334, 0, 0.1132], ["Br", "8j", 0.1562, 0.3438, 0.6076], ["Br", "8j", 0.1663, 0.1668, 0.8867]]}}, "values": {"formation_energy_eV_per_atom": -2.118, "energy_above_hull_meV_per_atom": 8, "band_gap_eV": 4.37, "density_g_per_cm3": 3.58, "volume_Å3_per_atom": 31.28, "magnetic_order": "ferromagnetic", "kind_of_order_is_decided_in_this_method": false, "net_moment_μB_per_formula_unit": 5.0, "dimensions_of_bonding": 2, "is_polar": false, "nearest_neighbours_Å": {"Mn–Br": 2.73, "Ca–Br": 2.88}, "neighbours": {"Ca1, Ca2 and Ca3": "6 Br at 2.88 to 2.90 Å [CaBr₆ octahedron, angles 82 to 95°]", "Mn": "6 Br at 2.73 Å [MnBr₆ octahedron]", "Br1 and Br3": "1 Mn at 2.73 Å and 2 Ca at 2.90 Å", "Br2 and Br4": "3 Ca at 2.88 Å"}, "lowest_mixture_of_other_formulas": [{"formula": "CaBr2", "space_group": "R-3m", "share_of_atoms": 0.833, "formation_energy_eV_per_atom": -2.298, "structure_is_from": "Alexandria"}, {"formula": "MnBr2", "space_group": "P-3m1", "share_of_atoms": 0.167, "formation_energy_eV_per_atom": -1.26}], "energy_above_that_mixture_meV_per_atom": 8}, "notes_on_the_results": {"notes": ["Through their 6 Br, Ca1 and Ca2 each share edges with 6 Ca. Through its 6 Br, Ca3 shares edges with 3 Ca and 3 Mn. Through its 6 Br, Mn shares edges with 6 Ca.", "The strongest bonds, judged by their lengths, form layers, and the shortest contact between those is Br–Br at 3.93 Å.", "The CaBr₂ in the mixture lies 7 meV per atom below a measured form, which is in space group Pnnm (COD 4031227).", "The magnetic order is undecided, since the lowest states are too close to rank with confidence. The spins lie 7.2 Å or more apart and hardly couple, so they would be paramagnetic at all but the lowest temperatures.", "The gap depends on the order: in r²SCAN+U+rVV10 and on the same k-points, another state, with opposed spins and no net moment, has a gap that is 0.10 eV wider.", "Occupations of the d shells' natural orbitals, out of 1 for each spin, with U = 1.7 eV on Mn: Mn, majority 1.00 × 5 and minority 0.09 × 2, 0.02 × 3.", "Whether the band gap is direct is left open, since the calculated cell is nearly 3 copies of a smaller one, whose bands it folds together."]}, "run_times": {"relaxation_and_ground_state": ["The learned potential PET-OMat, first guess at the structure, which DFT may not use (18 atoms): 8 s on 4 vCPUs (AMD EPYC).", "r²SCAN+U+rVV10 single point, 16 runs (spin-polarised): from 5 s (18 atoms, 18 k-points, light settings) to 46 s (36 atoms, 16 k-points, light settings) on 16 vCPUs, summing to 4.2 min.", "r²SCAN+U+rVV10 single point (18 atoms, 12 k-points, spin-polarised, light settings): 23 s on 4 vCPUs (Intel Xeon).", "r²SCAN+U+rVV10 relaxation, 5 runs (spin-polarised): from 14 s (18 atoms, 24 k-points, 2 steps) to 1.9 min (36 atoms, 54 k-points, 2 steps) on 16 vCPUs, summing to 3.3 min.", "r²SCAN+U+rVV10 single point with band energies, 2 runs (18 atoms, 108 k-points, spin-polarised): 28 s (bands at 55 k-points) and 39 s (bands at 26 k-points) on 16 vCPUs.", "Together these used 2.3 vCPU-hours."]}}